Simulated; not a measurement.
{"formula": "Co4Si", "space_group": "I4/m", "property": "magnetic ground state among collinear orders", "method": {"name": "r²SCAN", "program": "dft", "known_error": "On metals of V to Ni other than oxides and halides in our tests, it told rightly whether a magnet has a net moment or is an antiferromagnet in 82 of 96, made strong magnets' net moments 14% too large on average, and gave moments to 13 of 22 that have no magnetic order. Its competing phases and elements may have used one too. Put on one zero, their energies agreed within 0.13 meV per atom in nine of ten, but about one magnetic run in fifty ended in another state."}, "notes": ["The moments are spins alone, and a site's is that within a sphere whose radius is about 0.4 of its atom's shortest bond.", "Moments that are too large can reverse the polarisation's sign, as they do in iron.", "r²SCAN puts the magnetic metals Cr, Fe and Co too low in energy beside many of their compounds, so one that has been made can seem unstable, most of all where that element is among its competing phases.", "In our tests r²SCAN made most magnetic metals' net moments too large, a few by over half. A weak moment can be several times too large, and even a large one may not be real."], "caution": "Some of these results are doubtful; see the notes after them.", "values": {"magnetic_order": "ferromagnetic", "kind_of_order_is_decided_in_this_method": true, "net_moment_μB_per_formula_unit": 6.38, "magnetisation_T": 1.37, "site_moments_μB": {"Co": 1.68, "Si": -0.04}, "spin_polarisation_at_fermi_level_percent": -50, "list_of_orders": [{"order": "parallel spins", "energy_meV_per_magnetic_atom": 0}, {"order": "spins opposed in none of the Co–Co pairs at 2.44 Å, 1/4 at 2.49 Å and half at 3.44 Å", "energy_meV_per_magnetic_atom": 77}, {"order": "spins opposed in none of the Co–Co pairs at 2.44 Å, 3/8 at 2.49 Å and none at 3.44 Å", "energy_meV_per_magnetic_atom": 131}, {"order": "spins opposed in all of the Co–Co pairs at 2.44 Å, 3/8 at 2.49 Å and all at 3.44 Å", "energy_meV_per_magnetic_atom": 132}]}, "structure": {"cell": {"a": 5.488, "c": 3.594}, "sites": [["Co", "8h", 0.1972, 0.3969, 0], ["Si", "2a", 0, 0, 0]], "relaxed_in": "r²SCAN", "starting_structure": "a calculated one from the Alexandria database"}, "ground_state": {"method": "r²SCAN", "program": "dft", "energy_above_hull_meV_per_atom": 84}, "notes_on_the_results": {"notes": ["By their coarse meshes of k-points, the list's energies can be several meV off.", "The polarisation is averaged over about 0.1 eV, and is negative since it favours the minority spin.", "Another structure of this formula, one from Alexandria in space group P-1, lies 11 meV per atom below the crystal.", "This is the lowest state found from 11 collinear starts. The list's distances and energies, per Co, are from rougher runs with fewer k-points, on the structure relaxed from parallel spins. With the two compared states relaxed and with the full k-points, the best other state lies 66 meV per Co higher. The list leaves out further states, from +148 up."]}}